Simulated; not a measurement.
{"formula": "Ba2Pt3NbO12", "space_group": "C2", "property": "orbital make-up of the electronic states", "method": {"name": "r²SCAN, with Löwdin's projections of the states", "program": "our DFT code", "known_error": "In our tests on 61 crystals, our DFT code and VASP agreed within 0.05 eV on a centre and 1 point on a share nine times in ten, but another choice of orbitals often changes a share by 10 to 60% of itself, and typically moves a centre by 0.1 eV, or by 0.3 for an early metal's d and 0.7 for a metal's p."}, "notes": ["Our DFT code projects the states on free atoms' orbitals, made orthogonal by Löwdin's method, and our own script averages over energy, so counts and shares are approximate.", "A shell's centre is the mean energy of the middle 80% of its filled states, over all its element's atoms, and its marks are the means around their 10% and 90% points. Its count includes its share of the bonds, so a formally empty shell has one too.", "What a shell has below the lowest energy that is counted, as in the 2s bands of N, O and F, is left out, so its count can be short.", "Energies are from the Fermi level, and states are counted down to −12 eV, or −17 for Ba 5p. A shell may have gaps between its marks, so its centre is a mean and needn't be a level. Weight in a distant band can pull a mark far out, and the centre too.", "Densities of states are of both spins, and are converged to about 5%, except beside narrow peaks and in dips. Those at the Fermi level are averaged over about 0.1 eV, so beside a steep edge they take in its tail.", "The rest of the states lies in shells that aren't named, such as most elements' outer s, or in no orbital, as between the atoms. Most metals' empty p shells aren't projected on, so their neighbours' counts and shares take in part of that weight.", "The empty d shell of Ba is projected on for the shares, and not for the counts.", "The d shell of Ba is wide enough to take in part of the neighbours' states, so its weight at the Fermi level can be too high.", "These states are calculated without spin–orbit coupling, which would split Ba 5p and Pt 5d.", "The remaining notes are on the crystal's structure and ground state.", "Without a U, r²SCAN can turn an insulating oxide or halide with moments into a metal.", "The magnetic orders were compared without spin–orbit coupling, which is strong on Pt, and can change which is lowest.", "r²SCAN can give a metal moments that are too large, or that the real one lacks, and can choose the wrong order."], "caution": "The crystal's structure or ground state is in some doubt; see the notes after the results.", "structure": {"cell": {"a": 12.188, "b": 7.095, "c": 7.31, "beta": 124.23}, "sites": [["Ba", "4c", 0.1093, 0, 0.356], ["Pt", "2a", 0, 0.58, 0], ["Pt", "4c", 0.2478, 0.8353, 0.9889], ["Nb", "2b", 0, 0.5684, 0.5], ["O", "4c", 0.0804, 0.5953, 0.3255], ["O", "4c", 0.1164, 0.7954, 0.0582], ["O", "4c", 0.1183, 0.7959, 0.6698], ["O", "4c", 0.1203, 0.371, 0.0741], ["O", "4c", 0.1299, 0.3921, 0.6937], ["O", "4c", 0.1699, 0.086, 0.9223]], "relaxed_in": "r²SCAN", "starting_structure": "a calculated one from the Alexandria database"}, "values": {"filled_shells": {"Ba 5p": {"electrons_per_atom": 5.9, "centre_eV": -11.78, "lower_mark_eV": -11.9, "upper_mark_eV": -11.5}, "Pt 5d": {"electrons_per_atom": 7.3, "centre_eV": -4.48, "lower_mark_eV": -7.3, "upper_mark_eV": -0.6}, "Nb 4d": {"electrons_per_atom": 2.6, "centre_eV": -4.04, "lower_mark_eV": -6.6, "upper_mark_eV": -1.9}, "O 2p": {"electrons_per_atom": 4.9, "centre_eV": -3.13, "lower_mark_eV": -6.7, "upper_mark_eV": -0.8}}, "states_at_the_fermi_level_per_eV_per_atom": 0.19, "mean_states_per_eV_per_atom_in_ranges_from_the_fermi_level": {"−1.5 to 0 eV": 0.72, "−0.3 to 0 eV": 0.28, "0 to 0.3 eV": 0.19, "0 to 1.5 eV": 0.11}, "shares_at_the_fermi_level_percent": {"O 2p": 65, "Pt 5d": 30, "Ba 5d": 2, "the rest": 2}, "states_at_the_fermi_level_per_eV_per_atom_of_its_element": {"Ba 5d": 0.033, "Pt 5d": 0.35, "Nb 4d": 0.017, "O 2p": 0.19}}, "ground_state": {"method": "r²SCAN", "program": "our DFT code", "energy_above_hull_meV_per_atom": 103, "magnetic_order": "ferromagnetic", "kind_of_order_is_decided_in_this_method": false}, "notes_on_the_results": {"notes": ["Within 1.5 eV of the Fermi level the density of states, per eV and atom and averaged over about 0.1 eV, is highest (0.96) at −0.75 eV. Within 1.5 eV of the Fermi level it is lowest (0.000) at +1.30 eV.", "The remaining notes are on the crystal's structure and ground state.", "The crystal's relaxation began in space group R-3m with 18 atoms in the primitive cell, and didn't keep that symmetry.", "The magnetic order is undecided, since the lowest states are too close to rank with confidence.", "Spin–orbit coupling takes the ground state's density of states at the Fermi level from 0.19 to 0.25 per eV per atom."]}, "run_times": {"this_property": ["Our DFT code, r²SCAN single point with density of states, 2 runs (36 atoms, 108 k-points, 726-point k-mesh for the density of states, spin-polarised): 23 to 24 min each on 16 vCPUs (Intel Xeon).", "Of these, the runs added for the analysis of the shells (methods run: r²SCAN) used 6.2 vCPU-hours.", "Of these, the runs added for the analysis of the Fermi level (methods run: r²SCAN) used 6.4 vCPU-hours.", "A calculation may also rest on runs that weren't added for it."]}}